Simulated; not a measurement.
{"formula": "YMgPd2Ga2", "space_group": "P-3m1", "property": "Bader charges", "method": {"name": "r²SCAN, with Bader's analysis of the density", "program": "our DFT code", "known_error": "In our tests on over 100 crystals, our DFT code's and VASP's mean charges of an element differed by 0.01 e in the median, and by about 0.3 e at most, in perchlorates, where our DFT code's match a calculation with all the electrons."}, "notes": ["A Bader charge is not an oxidation state: in a salt it's usually smaller, and in an alloy it also counts how the atoms share the space.", "Our own script averages the atoms' charges, and gives any maximum of the density on a bond between two like atoms of a non-metal or metalloid to those atoms.", "Electrons between the atoms, as in an electride, count as an atom's unless the density has a maximum there."], "structure": {"cell": {"a": 4.364, "c": 6.658}, "sites": [["Y", "1a", 0, 0, 0], ["Mg", "1b", 0, 0, 0.5], ["Pd", "2d", "1/3", "2/3", 0.3005], ["Ga", "2d", "1/3", "2/3", 0.7169]], "relaxed_in": "r²SCAN", "starting_structure": "a calculated one from the Alexandria database"}, "values": {"mean_charges_e": {"Y": 1.76, "Mg": 1.59, "Pd": -1.4, "Ga": -0.28}, "mean_basin_volumes_Å3": {"Y": 16.2, "Mg": 5.7, "Pd": 24.9, "Ga": 19.1}}, "ground_state": {"method": "r²SCAN", "program": "our DFT code", "energy_above_hull_meV_per_atom": 39, "magnetic_order": "none"}, "run_times": {"this_property": ["Our DFT code, r²SCAN single point with Bader charges (6 atoms, 972 k-points): 23 s on 4 vCPUs (AMD EPYC)."]}}